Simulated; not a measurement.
{"material": "Cu(111) on Ti-ended TiB₂(0001) (aluminium diboride structure)", "family": "metal films on borides", "design": {"metal": "Cu(111)", "substrate": "TiB2(0001):Ti"}, "interface": "Cu(111) on Ti-ended TiB₂(0001) (aluminium diboride structure)", "metal_structure": "fcc", "model": "A clean film on a clean face, at 0 K. It is strained to a common cell with at least six of its atoms to a layer, and never to a smaller one or a multiple of that, even where the two lattices match, so it usually meets the face at many different sites. The work of adhesion is the work to part them, or twice the metal's surface energy if that is less. The contact angle follows from it by the Young–Dupré equation.", "method": "r²SCAN+rVV10 with PAW at 450 eV, in the DFT code. The learned potential PET-MAD searched for the face's reconstruction and the film's placing, and DFT relaxed the lowest that it found, with the ceramic's lower half held and the film's outer layers rigid. There is no dipole correction. Each material's crystal and surface energy, and an insulator's band edges, were calculated once beforehand, and aren't among this design's timed runs.", "check_against_measurements": {"summary": "The work of adhesion was compared with published wetting, mostly read at second hand (Samsonov 1973, Passerone 2006 and 2007, and others). Nearly all is of liquid drops, whose works were divided by 0.78, the median ratio of the liquids' measured tensions to the calculated surface energies. On 18 pairs, changes were 1.21 J/m² off, against 1.36 for predicting none. All 18 were calculated to wet fully, though 13 were measured at over 90°, perhaps on oxidised faces. Each value is then twice the metal's surface energy, whatever the substrate. With one disputed pair, Cu on TiB₂, the method is no better than predicting no change. The height is unchecked. Those pairs are all on TiB₂, ZrB₂ and HfB₂, so the other borides are unchecked, as are films of Sb, Bi and compounds.", "properties": {"work of adhesion": {"bar": "missed, with an error in a change of 1.21 J/m² where at most 0.45 was allowed, and 55% of signs right where 80% were needed", "least_change_taken_as_resolved": "1.3 J/m²"}}}, "work_of_adhesion_J_per_m2": 3.71, "work_to_part_J_per_m2": 4.37, "work_to_part_before_sides_relax_J_per_m2": 4.53, "work_to_part_by_PET_MAD_J_per_m2": 3.97, "contact_angle_degrees": 0, "metal_surface_energy_J_per_m2": 1.85, "ceramic_surface_energy_mean_of_both_faces_J_per_m2": 4.68, "first_layer_above_highest_ceramic_atom_angstrom": 2.21, "first_layer_to_nearest_ceramic_atom": {"Cu–Ti": {"least_angstrom": 2.42, "mean_angstrom": 2.55}, "Cu–B": {"least_angstrom": 3.71, "mean_angstrom": 3.83}}, "area_angstrom2": 71.2, "film_principal_strains": [-0.0012, -0.0012], "angle_as_laid_between_film_shortest_in_plane_bond_and_face_shortest_repeat_degrees": 13.9, "k_mesh": [3, 3, 1], "structure_relaxed_by_PET_MAD": {"cell_angstrom": [[9.068, 0.0, 0.0], [4.534, 7.853, 0.0], [0.0, 0.0, 27.426]], "elements": ["Ti", "Ti", "Ti", "Ti", "Ti", "Ti", "Ti", "Ti", "Ti", "B", "B", "B", "B", "B", "B", "B", "B", "B", "B", "B", "B", "B", "B", "B", "B", "B", "B", "Ti", "Ti", "Ti", "Ti", "Ti", "Ti", "Ti", "Ti", "Ti", "B", "B", "B", "B", "B", "B", "B", "B", "B", "B", "B", "B", "B", "B", "B", "B", "B", "B", "Ti", "Ti", "Ti", "Ti", "Ti", "Ti", "Ti", "Ti", "Ti", "B", "B", "B", "B", "B", "B", "B", "B", "B", "B", "B", "B", "B", "B", "B", "B", "B", "B", "Cu", "Cu", "Cu", "Cu", "Cu", "Cu", "Cu", "Cu", "Cu", "Cu", "Cu", "Cu", "Cu", "Cu", "Cu", "Cu", "Cu", "Cu", "Cu", "Cu", "Cu", "Cu", "Cu", "Cu", "Cu", "Cu", "Cu", "Cu", "Cu", "Cu", "Cu", "Cu", "Cu", "Cu", "Cu", "Cu", "Cu", "Cu", "Cu", "Cu", "Cu", "Cu", "Cu", "Cu", "Cu", "Cu", "Cu", "Cu", "Cu", "Cu", "Cu", "Cu"], "positions_angstrom": [[4.539, 7.855, 13.432], [1.498, 2.634, 13.438], [3.022, 5.26, 13.441], [7.533, 7.84, 13.44], [4.525, 2.627, 13.462], [6.078, 5.258, 13.444], [10.572, 7.811, 13.437], [7.599, 2.596, 13.446], [9.075, 5.237, 13.429], [4.54, 6.109, 11.877], [1.511, 0.876, 11.873], [3.027, 3.498, 11.884], [7.557, 6.106, 11.866], [4.528, 0.874, 11.89], [6.052, 3.486, 11.898], [10.579, 6.107, 11.861], [7.555, 0.867, 11.878], [9.072, 3.489, 11.865], [6.047, 6.982, 11.864], [3.02, 1.751, 11.885], [4.542, 4.366, 11.891], [9.063, 6.98, 11.873], [6.044, 1.74, 11.897], [7.562, 4.357, 11.88], [12.092, 6.977, 11.866], [9.068, 1.743, 11.865], [10.582, 4.366, 11.874], [0.0, 0.0, 10.264], [1.514, 2.62, 10.266], [3.026, 5.235, 10.266], [3.023, 0.004, 10.266], [4.536, 2.619, 10.278], [6.046, 5.232, 10.269], [6.043, 0.003, 10.268], [7.554, 2.616, 10.27], [9.068, 5.235, 10.263], [4.534, 6.108, 8.652], [1.511, 0.872, 8.652], [3.022, 3.49, 8.652], [7.556, 6.108, 8.652], [4.534, 0.872, 8.652], [6.045, 3.49, 8.652], [10.579, 6.108, 8.652], [7.556, 0.872, 8.652], [9.068, 3.49, 8.652], [6.045, 6.98, 8.652], [3.023, 1.745, 8.652], [4.534, 4.363, 8.652], [9.068, 6.98, 8.652], [6.045, 1.745, 8.652], [7.556, 4.363, 8.652], [12.09, 6.98, 8.652], [9.068, 1.745, 8.652], [10.579, 4.363, 8.652], [0.0, 0.0, 6.996], [1.511, 2.618, 6.996], [3.022, 5.235, 6.996], [3.022, 0.0, 6.996], [4.534, 2.618, 6.996], [6.045, 5.235, 6.996], [6.045, 0.0, 6.996], [7.556, 2.618, 6.996], [9.068, 5.235, 6.996], [4.534, 6.108, 5.5], [1.511, 0.872, 5.5], [3.022, 3.49, 5.5], [7.556, 6.108, 5.5], [4.534, 0.872, 5.5], [6.045, 3.49, 5.5], [10.579, 6.108, 5.5], [7.556, 0.872, 5.5], [9.068, 3.49, 5.5], [6.045, 6.98, 5.5], [3.023, 1.745, 5.5], [4.534, 4.363, 5.5], [9.068, 6.98, 5.5], [6.045, 1.745, 5.5], [7.556, 4.363, 5.5], [12.09, 6.98, 5.5], [9.068, 1.745, 5.5], [10.579, 4.363, 5.5], [17.768, 7.906, 15.7], [20.113, 8.726, 15.726], [13.406, 9.239, 15.66], [20.545, 11.164, 15.763], [15.895, 9.546, 15.672], [13.956, 11.586, 15.646], [16.799, 5.605, 15.654], [18.237, 10.301, 15.937], [16.368, 11.944, 15.699], [10.296, 6.086, 15.642], [18.681, 12.729, 15.729], [12.61, 6.765, 15.651], [15.053, 7.263, 15.645], [17.886, 6.504, 17.778], [11.251, 7.152, 17.769], [13.692, 7.748, 17.756], [11.985, 9.596, 17.816], [16.154, 8.289, 17.784], [14.419, 10.154, 17.765], [21.725, 11.985, 17.796], [18.606, 8.91, 17.868], [16.806, 10.735, 17.851], [15.073, 12.57, 17.774], [19.257, 11.388, 17.872], [12.937, 5.333, 17.806], [15.408, 5.91, 17.77], [9.158, 5.121, 19.871], [11.599, 5.725, 19.871], [14.04, 6.329, 19.871], [12.297, 8.141, 19.871], [16.482, 6.933, 19.871], [14.738, 8.745, 19.871], [12.994, 10.557, 19.871], [18.923, 7.537, 19.871], [17.179, 9.349, 19.871], [15.436, 11.161, 19.871], [19.621, 9.953, 19.871], [17.877, 11.765, 19.871], [20.318, 12.369, 19.871], [17.528, 7.94, 21.926], [19.969, 8.544, 21.926], [13.343, 9.148, 21.926], [20.667, 10.96, 21.926], [15.784, 9.752, 21.926], [14.041, 11.564, 21.926], [16.831, 5.523, 21.926], [18.226, 10.356, 21.926], [16.482, 12.168, 21.926], [10.204, 6.127, 21.926], [18.923, 12.772, 21.926], [12.646, 6.732, 21.926], [15.087, 7.336, 21.926]]}, "structure_relaxed_by_DFT": {"cell_angstrom": [[9.068, 0.0, 0.0], [4.534, 7.853, 0.0], [0.0, 0.0, 27.426]], "elements": ["Ti", "Ti", "Ti", "Ti", "Ti", "Ti", "Ti", "Ti", "Ti", "B", "B", "B", "B", "B", "B", "B", "B", "B", "B", "B", "B", "B", "B", "B", "B", "B", "B", "Ti", "Ti", "Ti", "Ti", "Ti", "Ti", "Ti", "Ti", "Ti", "B", "B", "B", "B", "B", "B", "B", "B", "B", "B", "B", "B", "B", "B", "B", "B", "B", "B", "Ti", "Ti", "Ti", "Ti", "Ti", "Ti", "Ti", "Ti", "Ti", "B", "B", "B", "B", "B", "B", "B", "B", "B", "B", "B", "B", "B", "B", "B", "B", "B", "B", "Cu", "Cu", "Cu", "Cu", "Cu", "Cu", "Cu", "Cu", "Cu", "Cu", "Cu", "Cu", "Cu", "Cu", "Cu", "Cu", "Cu", "Cu", "Cu", "Cu", "Cu", "Cu", "Cu", "Cu", "Cu", "Cu", "Cu", "Cu", "Cu", "Cu", "Cu", "Cu", "Cu", "Cu", "Cu", "Cu", "Cu", "Cu", "Cu", "Cu", "Cu", "Cu", "Cu", "Cu", "Cu", "Cu", "Cu", "Cu", "Cu", "Cu", "Cu", "Cu"], "positions_angstrom": [[4.535, 7.848, 13.414], [1.492, 2.626, 13.424], [3.017, 5.256, 13.424], [7.533, 7.834, 13.425], [4.518, 2.624, 13.437], [6.07, 5.252, 13.424], [10.576, 7.815, 13.425], [7.59, 2.599, 13.427], [9.071, 5.232, 13.415], [4.537, 6.105, 11.882], [1.51, 0.872, 11.88], [3.022, 3.491, 11.892], [7.557, 6.105, 11.876], [4.53, 0.87, 11.897], [6.047, 3.486, 11.9], [10.579, 6.105, 11.873], [7.554, 0.867, 11.883], [9.068, 3.487, 11.876], [6.046, 6.978, 11.874], [3.02, 1.745, 11.893], [4.536, 4.362, 11.895], [9.064, 6.978, 11.88], [6.043, 1.74, 11.902], [7.558, 4.357, 11.884], [12.089, 6.977, 11.877], [9.068, 1.742, 11.875], [10.58, 4.362, 11.878], [-0.001, -0.001, 10.267], [1.514, 2.617, 10.268], [3.025, 5.232, 10.269], [3.024, 0.002, 10.269], [4.535, 2.616, 10.279], [6.044, 5.23, 10.271], [6.043, 0.003, 10.271], [7.552, 2.616, 10.272], [9.067, 5.234, 10.267], [4.534, 6.108, 8.652], [1.511, 0.872, 8.652], [3.022, 3.49, 8.652], [7.556, 6.108, 8.652], [4.534, 0.872, 8.652], [6.045, 3.49, 8.652], [10.579, 6.108, 8.652], [7.556, 0.872, 8.652], [9.068, 3.49, 8.652], [6.045, 6.98, 8.652], [3.023, 1.745, 8.652], [4.534, 4.363, 8.652], [9.068, 6.98, 8.652], [6.045, 1.745, 8.652], [7.556, 4.363, 8.652], [12.09, 6.98, 8.652], [9.068, 1.745, 8.652], [10.579, 4.363, 8.652], [0.0, 0.0, 6.996], [1.511, 2.618, 6.996], [3.022, 5.235, 6.996], [3.022, 0.0, 6.996], [4.534, 2.618, 6.996], [6.045, 5.235, 6.996], [6.045, 0.0, 6.996], [7.556, 2.618, 6.996], [9.068, 5.235, 6.996], [4.534, 6.108, 5.5], [1.511, 0.872, 5.5], [3.022, 3.49, 5.5], [7.556, 6.108, 5.5], [4.534, 0.872, 5.5], [6.045, 3.49, 5.5], [10.579, 6.108, 5.5], [7.556, 0.872, 5.5], [9.068, 3.49, 5.5], [6.045, 6.98, 5.5], [3.023, 1.745, 5.5], [4.534, 4.363, 5.5], [9.068, 6.98, 5.5], [6.045, 1.745, 5.5], [7.556, 4.363, 5.5], [12.09, 6.98, 5.5], [9.068, 1.745, 5.5], [10.579, 4.363, 5.5], [17.76, 7.916, 15.655], [20.104, 8.728, 15.683], [13.399, 9.24, 15.587], [20.546, 11.177, 15.7], [15.892, 9.558, 15.634], [13.945, 11.588, 15.588], [16.794, 5.625, 15.601], [18.243, 10.314, 15.845], [16.361, 11.952, 15.644], [10.285, 6.092, 15.581], [18.677, 12.746, 15.666], [12.596, 6.777, 15.596], [15.044, 7.277, 15.572], [17.886, 6.51, 17.707], [11.247, 7.156, 17.701], [13.688, 7.752, 17.694], [11.985, 9.601, 17.743], [16.15, 8.289, 17.719], [14.416, 10.157, 17.692], [21.72, 11.992, 17.72], [18.601, 8.925, 17.786], [16.809, 10.735, 17.77], [15.072, 12.572, 17.699], [19.254, 11.391, 17.79], [12.933, 5.334, 17.731], [15.402, 5.916, 17.7], [9.158, 5.12, 19.776], [11.6, 5.724, 19.776], [14.041, 6.328, 19.776], [12.297, 8.14, 19.776], [16.482, 6.932, 19.776], [14.738, 8.744, 19.776], [12.995, 10.556, 19.776], [18.924, 7.536, 19.776], [17.18, 9.348, 19.776], [15.436, 11.16, 19.776], [19.621, 9.952, 19.776], [17.877, 11.764, 19.776], [20.318, 12.368, 19.776], [17.528, 7.939, 21.832], [19.97, 8.543, 21.832], [13.343, 9.147, 21.832], [20.667, 10.959, 21.832], [15.785, 9.751, 21.832], [14.041, 11.563, 21.832], [16.831, 5.522, 21.832], [18.226, 10.355, 21.832], [16.482, 12.167, 21.832], [10.205, 6.126, 21.832], [18.924, 12.771, 21.832], [12.646, 6.731, 21.832], [15.087, 7.335, 21.832]]}, "work_of_adhesion_is_capped": "The calculated work to part is larger than the metal's own work of cohesion, so the work of adhesion is the latter. The work to part is the interface's, and a margin of under about 0.1 J/m² doesn't settle which would break first.", "run_times": ["search of a film's placings with PET-MAD (133 atoms): 39 s on 16 vCPUs (Intel Xeon).", "r²SCAN+rVV10 relaxation of a slab, 5 runs (52 to 133 atoms): 37 to 407 s each on 16 vCPUs (AMD EPYC, Intel Xeon)."]}